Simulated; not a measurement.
{"formula": "Rb3PaGe2O8", "space_group": "P-3m1", "property": "electric field gradients and quadrupole couplings", "method": {"name": "r²SCAN", "program": "dft", "known_error": "In our tests on 74 crystals, 83 quadrupole couplings of various elements lay typically 10% from the measured ones, and within 25% four times in five, though small ones can be far off."}, "notes": ["The gradients are for atoms at rest. Vzz is the tensor's principal value of largest size. A coupling is the size of eQVzz/h, for the isotope's tabulated quadrupole moment Q (Stone, IAEA, INDC(NDS)-0833, 2021). A site's number counts its element's sites in the structure's order. The gradients are calculated with harder PAW data than usual, which can change the gradients at elements other than Pa by about a tenth.", "Spin–orbit coupling is left out, which can move the gradients at and beside Pa. In our tests it moved some heavy elements' by next to nothing, and Bi's in Bi₂Se₃ by over half.", "The remaining notes are on the crystal's structure and ground state.", "Few compounds of Pa have been made, so a missing competing phase is likelier than usual.", "Where empty 5f levels set the gap, that in r²SCAN can be far narrower than a hybrid functional's, and we haven't tested it against measurement.", "With spin–orbit coupling a gap in r²SCAN is usually too narrow, so it needn't be nearer the real one than the gap without."], "values": {"sites": {"Rb1": {"Vzz_1e21_V_per_m2": 1.68, "asymmetry": 0.0, "isotope": "87Rb", "quadrupole_coupling_size_MHz": 5.43, "highest_NQR_line_MHz": 2.72}, "Rb2": {"Vzz_1e21_V_per_m2": -3.32, "asymmetry": 0.0, "isotope": "87Rb", "quadrupole_coupling_size_MHz": 10.7, "highest_NQR_line_MHz": 5.37}, "Pa": {"Vzz_1e21_V_per_m2": 6.12, "asymmetry": 0.0, "Vzz_axis": "along c"}, "Ge": {"Vzz_1e21_V_per_m2": -10.7, "asymmetry": 0.0, "isotope": "73Ge", "quadrupole_coupling_size_MHz": 50.5, "highest_NQR_line_MHz": 8.42}, "O1": {"Vzz_1e21_V_per_m2": 9.71, "asymmetry": 0.0, "isotope": "17O", "quadrupole_coupling_size_MHz": 6.01, "highest_NQR_line_MHz": 1.8}, "O2": {"Vzz_1e21_V_per_m2": 7.77, "asymmetry": 0.01, "isotope": "17O", "quadrupole_coupling_size_MHz": 4.81, "highest_NQR_line_MHz": 1.44}}}, "structure": {"cell": {"a": 5.901, "c": 8.371}, "sites": [["Rb", "1a", 0, 0, 0], ["Rb", "2d", "1/3", "2/3", 0.2473], ["Pa", "1b", 0, 0, 0.5], ["Ge", "2d", "1/3", "2/3", 0.7322], ["O", "2d", "1/3", "2/3", 0.9337], ["O", "6i", 0.1723, 0.8277, 0.6508]], "relaxed_in": "r²SCAN", "starting_structure": "a calculated one from the Alexandria database"}, "ground_state": {"method": "r²SCAN", "program": "dft", "energy_above_hull_meV_per_atom": 24, "magnetic_order": "none"}, "run_times": {"this_property": ["r²SCAN single point with electric field gradients (14 atoms, 240 k-points, 800 eV cutoff): 37 s on 4 vCPUs (Intel Xeon)."]}}